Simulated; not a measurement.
{"formula": "Mn3Cr3Sn2O16", "space_group": "Cm", "property": "effective masses", "method": {"name": "r²SCAN+U without spin–orbit coupling or phonons, as the bare bands' conductivity masses, averaged over each edge's carriers at 300 K", "program": "The DFT code and BoltzTraP2 26.3.1"}, "notes": ["A carrier's mass is the harmonic mean over directions.", "The distance to the next band is the least at one k-point, among the states within 0.1 eV of the edge.", "A density-of-states mass is that of one band with both spins which would hold as many carriers.", "The moments are held in their order, which a real crystal may have lost at 300 K. Another order, even of nearly the same energy, can halve or double a heavy mass.", "Values are capped at 50 mₑ. A heavier mass is only rough, and the interpolation's noise can make it far too light.", "These masses can depend strongly on the U, and with the same U two codes differed by a quarter in one of our tests. Real carriers in such a crystal may hop as small polarons, which are left out.", "Coordinates of k are in the reciprocal axes of the conventional cell.", "The remaining notes are on the crystal's structure and ground state.", "In our tests on oxides, the gap in r²SCAN with a U missed measured ones by 0.5 eV on average, and was about as often too wide as too narrow.", "r²SCAN+U can choose the wrong magnetic order, or give one to a crystal that really has none."], "caution": "Some of these results are doubtful; see the notes after them.", "structure": {"cell": {"a": 9.97, "b": 5.731, "c": 9.358, "beta": 90.04}, "sites": [["Mn", "2a", 0, 0, 0], ["Mn", "4b", 0.0874, 0.2524, 0.4991], ["Cr", "2a", 0.3371, 0, 0.4922], ["Cr", "4b", 0.2513, 0.2499, 0.9949], ["Sn", "2a", 0.5048, 0, 0.7735], ["Sn", "2a", 0.8427, 0, 0.2755], ["O", "2a", 0.0142, 0, 0.3901], ["O", "2a", 0.1659, 0, 0.0985], ["O", "2a", 0.1691, 0, 0.5979], ["O", "2a", 0.3372, 0, 0.898], ["O", "2a", 0.5104, 0, 0.3921], ["O", "2a", 0.6546, 0, 0.6146], ["O", "2a", 0.695, 0, 0.1126], ["O", "2a", 0.8412, 0, 0.8904], ["O", "4b", 0.0919, 0.2437, 0.892], ["O", "4b", 0.2557, 0.2422, 0.3938], ["O", "4b", 0.4121, 0.2774, 0.1145], ["O", "4b", 0.432, 0.2219, 0.6127]], "relaxed_in": "r²SCAN+U (U = 1.7 eV on Mn and 1 eV on Cr)", "starting_structure": "a calculated one from the Alexandria database"}, "values": {"electron_mass_mₑ": 14, "electron_masses_by_direction_mₑ": {"along b": 8.0, "at 2° from the normal to the bc plane": 13, "at 2° from c": "over 50"}, "electron_density_of_states_mass_mₑ": 7.3, "effective_density_of_conduction_states_at_300_K_per_cm3": 4.9e+20, "conduction_bottom_at": "zone-boundary point k = (1, 0, 0)", "distance_to_the_next_conduction_band_of_its_spin_eV": 0.0, "distance_to_the_conduction_bottom_of_the_other_spin_eV": 1.55, "hole_mass_mₑ": 3.0, "hole_masses_by_direction_mₑ": {"at 5° from the normal to the bc plane": 1.7, "along b": 3.0, "at 5° from c": 13}, "hole_density_of_states_mass_mₑ": 1.9, "effective_density_of_valence_states_at_300_K_per_cm3": 6.5e+19, "valence_top_at": "zone-boundary point k = (1, 0, 0)", "distance_to_the_next_valence_band_of_its_spin_eV": 0.35, "distance_to_the_valence_top_of_the_other_spin_eV": 1.03}, "ground_state": {"method": "r²SCAN+U", "program": "dft", "energy_above_hull_meV_per_atom": 118, "magnetic_order": "ferromagnetic", "kind_of_order_is_decided_in_this_method": false}, "notes_on_the_results": {"notes": ["Electrons, whose edge lies at the zone-boundary point k = (1, 0, 0): 7.95 mₑ along b, 12.6 at 2° from the normal to the bc plane and 95 at 2° from c, with a harmonic mean of 13.9. Their density-of-states mass, that of one band with both spins which would hold as many carriers as all their valleys do, is 7.28 mₑ. At the edge's own wavevector, the next band of its spin lies 0.06 eV higher. Among the states within 0.1 eV of the edge, that vertical distance falls to zero. The other spin's edge lies about 1.55 eV higher.", "The gap of these bands, 0.51 eV, is well under HSE06's, 2.12, but HSE06 can overstate the gaps of such compounds, so either may be the nearer.", "The real crystal may be a metal, without these band edges.", "The remaining notes are on the crystal's structure and ground state.", "The magnetic order is undecided, since the lowest states are too close to rank with confidence."], "on_the_method": {"known_error": "We have no test on magnets or on bands as narrow as its electrons' and holes', whose masses depend strongly on the functional and the U, and whose real carriers often hop as small polarons."}}, "run_times": {"this_property": ["r²SCAN+U single point with band energies, 5 runs (24 atoms, 160 k-points, spin-polarised): from 44 s (bands at 79 k-points) to 3.2 min (bands at 320 k-points) on 16 vCPUs, summing to 9.9 min.", "BoltzTraP2, band interpolation and Boltzmann transport (24 atoms, 6 bands, 362 irreducible k-points): 6 s on 4 vCPUs (AMD EPYC).", "Together these used 2.6 vCPU-hours."]}}